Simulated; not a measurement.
{"property": "how strain changes a hop's barrier", "host": "monoclinic ZrO2", "formula": "ZrO2", "defect": "an interstitial Sn", "symbol": "Sn_i", "method": "Plane-wave PAW DFT, in a supercell of 144 sites with one k-point away from Γ, Gaussian smearing of 0.01 eV and no symmetry, at 0 K and without vibrations, dispersion or spin–orbit coupling. The starts are the lowest form and the highest saddle of the lowest path for long-range travel that a search with elastic bands had found in r²SCAN, without strain and with an older build. r²SCAN relaxed the atoms to 0.005 eV/Å without strain, and to 0.01 at each strain of the series. The saddle, to twice those forces, came from a minimum-mode search that tested its curvature and order once but not its ends, and was mostly followed by relaxations across that mode and our own Newton steps along it. HSE06, PBEsol and DD-r²SCAN each moved the atoms again, without strain. Each method has its own lattice and elastic constants, and its cutoff's middle is 570 eV in r²SCAN, 510 eV in HSE06, 510 eV in PBEsol and 570 eV in DD-r²SCAN. DD-r²SCAN is a dielectric-dependent global hybrid on r²SCAN, whose 20.6% of exact exchange is the inverse of r²SCAN's optical permittivity. Each relaxed cell was searched for lower electronic states. A strained one starts from the unstrained structure and magnetic order, so another form may come lower under strain. Dipoles come from the stress less the perfect supercell's, averaged over the defect's own symmetry. Charged formation energies have Kumagai and Oba's correction, with r²SCAN's static permittivity and its slope in the strain. Their dipoles take the band edge's own slope, in place of the program's estimated offset. A barrier is a plain difference of energies.", "known_error": "This kind missed its check against measurements. The main methods missed five measured migration volumes, all small, by 93% of their mean size on average. Only one was in a host with a gap, germanium, where r²SCAN has the right sign but over twice the size. No saddle's anisotropy was checked. A migration volume can depend on the supercell's size, mostly in oxides and Ge. In r²SCAN a larger supercell changed 13 of 77 migration volumes by over 10% and 0.5 Å³, with a median of 19% among those. Ten of them were among the 32 in oxides, and two among the five in Ge.", "definitions": "Strain and stress are positive in tension. The conventional cell's a lies along x and its b in the plane of x and y, and tensors are listed as xx, yy, zz, yz, xz and xy. The elastic dipole is minus the formation energy's slope in the strain, with the atoms' chemical potentials fixed. The relaxation volume is that energy's slope in the pressure, where 1 Å³ is 6.24 meV/GPa. It's the crystal's change of volume at a fixed number of sites. An atom's listed neighbours are only its nearest, and may leave out bonds that are over about a tenth longer. A charged defect's values depend on where its electrons go, and have the Fermi level tied to the valence band's top unless they name the conduction band. Where a strain splits either edge, dipoles and slopes take its mean. The barrier is the saddle's energy over the lowest form's, which needn't lie beside it, and leaves out the defect's formation. The migration dipole is the saddle's less the mean over the lowest form's orientations, and a positive migration volume means that pressure raises the barrier. Under biaxial strain the crystal is a film on the named plane with a free face, and under uniaxial stress a bar along the named direction with free sides, both by linear elasticity.", "notes": ["This charge needn't be the stable one at a given Fermi level.", "Without strain, one such path runs only along one line, or any equivalent one, and the search found none as low that spreads further.", "At a biaxial strain of -2% in r²SCAN, the lowest form may have changed its form, as an atom moved 0.34 Å and its energy is 22 meV lower than the stresses account for.", "PBEsol has no value for the saddle, since an atom moved 0.43 Å from r²SCAN's structure.", "At a biaxial strain of -2% in r²SCAN, the saddle may have changed its form, as an atom moved 0.36 Å.", "At a biaxial strain of +2% in r²SCAN, the saddle may have changed its form, as an atom moved 0.30 Å and its energy is 31 meV higher than the stresses account for."], "host_crystal": {"space_group": "P2_1/c", "a_b_c_Å": {"r²SCAN": [5.153, 5.225, 5.33], "HSE06": [5.15, 5.197, 5.323], "PBEsol": [5.128, 5.211, 5.296], "DD-r²SCAN": [5.135, 5.199, 5.305]}, "β_in_r²SCAN_degrees": 99.4, "volume_per_atom_Å3": {"r²SCAN": 11.8, "HSE06": 11.71, "PBEsol": 11.63, "DD-r²SCAN": 11.65}, "bulk_modulus_GPa": {"r²SCAN": 176, "HSE06": 203, "PBEsol": 170, "DD-r²SCAN": 185}, "elastic_constants_in_r²SCAN_GPa": {"C11": 320, "C12": 175, "C13": 88, "C15": 48, "C22": 399, "C23": 166, "C25": -6, "C33": 248, "C35": 9, "C44": 86, "C46": -10, "C55": 89, "C66": 130}, "band_gap_eV": {"r²SCAN": 4.15, "HSE06": 5.3, "PBEsol": 3.59, "DD-r²SCAN": 6.02}, "gap_under_pressure_meV_per_GPa": {"r²SCAN": 0.8, "HSE06": -3.6, "PBEsol": 6.0, "DD-r²SCAN": 1.9}}, "lowest_form": {"charge": 4, "net_spin_μB": 0, "structure_in_r²SCAN": {"point_group_within_0.1_Å": "1", "in_words": "One Sn lies between the sites, with 5 O at 1.96 to 2.06 Å and 2 Zr at 2.70 to 2.84 Å. The host's other largest moves are Zr by 0.52 Å and Zr by 0.42 Å.", "nearest_atoms_Å": ["Sn 0.00 0.00 0.00", "O 0.27 1.01 -1.66", "O 0.86 -1.58 -0.80", "O 0.34 -0.69 1.84", "O -0.25 1.78 0.92", "O -1.83 -0.92 0.20", "Zr -1.76 0.50 1.98", "Zr 2.32 -0.07 -1.64"]}, "Bader_charges_and_volumes_in_r²SCAN": "Sn +2.40 e and 9.9 Å³; the perfect host's O -1.34 e and 12.7 Å³; the perfect host's Zr +2.69 e and 10.0 Å³", "elastic_dipole_eV": {"r²SCAN": [9.1, 30.0, 20.9, -0.7, -3.8, -9.8], "HSE06": [12.1, 30.2, 27.1, -0.3, -4.4, -9.6], "PBEsol": [6.9, 29.3, 18.0, -0.8, -2.6, -9.3], "DD-r²SCAN": [8.5, 30.8, 21.2, -0.5, -4.0, -10.3]}, "relaxation_volume_Å3": {"r²SCAN": 15.6, "HSE06": 17.7, "PBEsol": 13.5, "DD-r²SCAN": 14.6}, "relaxation_volume_with_the_Fermi_level_at_the_conduction_band_Å3": {"r²SCAN": 16.1, "HSE06": 15.4, "PBEsol": 17.3, "DD-r²SCAN": 15.8}}, "saddle": {"charge": 4, "net_spin_μB": 0, "structure_in_r²SCAN": {"point_group_within_0.1_Å": "1", "in_words": "One Sn lies between the sites, with 4 O at 1.91 to 2.04 Å. One Zr lies between the sites, with 3 O at 1.98 to 2.03 Å and 3 O at 2.18 to 2.30 Å. A site of Zr, which in the perfect crystal has 7 neighbours at a mean 2.16 Å, is empty, with 7 O at 2.17 to 2.40 Å from its middle. The host's other largest moves are O by 0.39 Å, O by 0.37 Å, O by 0.35 Å and O by 0.34 Å.", "nearest_atoms_Å": ["Zr -0.55 0.01 1.59", "Sn 0.32 0.22 -2.12", "O -0.77 -1.10 -1.29", "O -1.04 1.63 -2.37", "O -0.98 -1.89 1.24", "O -1.59 0.91 0.14", "O 1.34 1.40 -0.83", "O 0.94 1.34 1.97", "O 1.61 1.23 -3.34", "O -1.74 1.50 2.65", "O 1.27 -1.23 2.23", "O -1.26 -0.76 3.58", "O 1.86 -1.39 -0.65", "O -0.16 -1.44 -3.79"]}, "Bader_charges_and_volumes_in_r²SCAN": "Sn +2.34 e and 10.2 Å³; Zr +2.63 e and 10.7 Å³", "elastic_dipole_eV": {"r²SCAN": [22.1, 34.1, 27.8, -3.9, 3.1, -1.7], "HSE06": [23.9, 33.3, 32.9, -3.3, 2.7, -1.2], "DD-r²SCAN": [22.0, 34.0, 28.2, -3.7, 3.1, -1.4]}, "relaxation_volume_Å3": {"r²SCAN": 22.4, "HSE06": 22.8, "DD-r²SCAN": 21.4}, "relaxation_volume_with_the_Fermi_level_at_the_conduction_band_Å3": {"r²SCAN": 22.9, "HSE06": 20.5, "DD-r²SCAN": 22.6}}, "hop": {"largest_moves_between_its_ends": "Sn by (-0.7, 0.3, -3.0) Å and Zr by (1.0, -0.3, -1.8) Å", "barrier_eV": {"r²SCAN": 2.33, "HSE06": 2.25, "DD-r²SCAN": 2.41}, "migration_dipole_eV": {"r²SCAN": [13.2, 4.3, 7.0, -3.9, 6.8, -1.7], "HSE06": [11.9, 3.2, 5.9, -3.3, 7.1, -1.2], "DD-r²SCAN": [13.7, 3.4, 7.2, -3.7, 7.0, -1.4]}, "migration_volume_Å3": {"r²SCAN": 7.0, "HSE06": 5.2, "DD-r²SCAN": 6.9}, "slopes_of_the_barrier": {"meV_per_%_of_biaxial_strain": {"(0 0 1)": {"r²SCAN": -79, "HSE06": -66, "DD-r²SCAN": -74}}, "meV_per_%_of_strain_under_uniaxial_stress": {"[1 0 0]": {"r²SCAN": -72, "HSE06": -62, "DD-r²SCAN": -81}}}, "classical_rates_with_an_assumed_prefactor_of_1e13_per_s": {"at_400_°C": {"log10_of_hops_per_s": {"r²SCAN": -4.4, "HSE06": -3.8, "DD-r²SCAN": -5.1}, "factor_at_1_GPa_of_pressure": {"r²SCAN": 0.47, "HSE06": 0.57, "DD-r²SCAN": 0.48}, "range_of_the_methods_in_decades": 1.2}}}, "agreement_of_the_methods": "Each of the defect's volumes and slopes has 3 to 4 methods. Of the 7 that aren't close to zero, they agree on every sign, and their range is a median 16% of the largest size.", "series_in_r²SCAN": {"hydrostatic_pressure": {"volume_change_%": [-1.5, 0.0, 1.5], "pressure_GPa": [2.44, 0.0, -2.84], "lowest_form": {"mean_distance_from_Sn_to_its_5_nearest_O_Å": [1.998, 2.0, 2.003]}, "saddle": {"mean_distance_from_Sn_to_its_4_nearest_O_Å": [1.985, 1.989, 1.992]}, "barrier_eV": [2.455, 2.326, 2.226]}, "biaxial_strain_on_(0 0 1)": {"strain_%": [-2.0, -1.0, 0.0, 1.0, 2.0], "stress_GPa": [-7.99, -4.03, 0.0, 3.92, 7.67], "volume_change_per_unit_strain": 0.99, "lowest_form": {"mean_distance_from_Sn_to_its_5_nearest_O_Å": [2.037, 2.002, 2.0, 2.0, 2.001]}, "saddle": {"mean_distance_from_Sn_to_its_4_nearest_O_Å": [2.012, 1.991, 1.989, 1.993, 2.016]}, "barrier_eV": [2.417, 2.404, 2.326, 2.252, 2.197]}, "uniaxial_stress_along_[1 0 0]": {"strain_%": [-1.0, 0.0, 1.0], "stress_GPa": [-2.08, 0.0, 2.22], "volume_change_per_unit_strain": 0.52, "lowest_form": {"mean_distance_from_Sn_to_its_5_nearest_O_Å": [2.002, 2.0, 1.999]}, "saddle": {"mean_distance_from_Sn_to_its_4_nearest_O_Å": [1.985, 1.989, 1.994]}, "barrier_eV": [2.403, 2.326, 2.258]}}, "run_times": ["r²SCAN relaxation and search for lower states of the perfect supercell, in the DFT code (144 atoms): 147 s on 8 vCPUs (AMD EPYC).", "r²SCAN relaxation and search for lower states, in the DFT code, 2 runs (145 atoms): 261 to 306 s each on 8 vCPUs (AMD EPYC, Intel Xeon).", "r²SCAN relaxations and searches for lower states under strain of the perfect supercell, in the DFT code, 3 runs (144 atoms): 333 to 593 s each on 8 vCPUs (AMD EPYC).", "r²SCAN relaxations and searches for lower states under strain, in the DFT code (145 atoms): 3,148 s on 8 vCPUs (AMD EPYC).", "r²SCAN saddle search and search for lower states, in the DFT code (145 atoms): 1,169 s on 8 vCPUs (Intel Xeon).", "r²SCAN saddle searches and searches for lower states under strain, in the DFT code (145 atoms): 2,511 s on 8 vCPUs (AMD EPYC).", "HSE06 relaxation and search for lower states of the perfect supercell, in the DFT code (144 atoms): 37 s on one H200.", "HSE06 relaxation and search for lower states, in the DFT code (145 atoms): 30 s on one H200.", "HSE06 saddle search and search for lower states, in the DFT code (145 atoms): 35 s on one H200.", "PBEsol relaxation and search for lower states of the perfect supercell, in the DFT code (144 atoms): 89 s on 8 vCPUs (AMD EPYC).", "PBEsol relaxation and search for lower states, in the DFT code (145 atoms): 82 s on 8 vCPUs (AMD EPYC).", "PBEsol saddle search and search for lower states, in the DFT code (145 atoms): 436 s on 8 vCPUs (AMD EPYC).", "DD-r²SCAN relaxation and search for lower states of the perfect supercell, in the DFT code (144 atoms): 49 s on one H200.", "DD-r²SCAN relaxation and search for lower states, in the DFT code (145 atoms): 44 s on one H200.", "DD-r²SCAN saddle search and search for lower states, in the DFT code (145 atoms): 48 s on one H200."]}